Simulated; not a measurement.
{"formula": "ZrSe2", "space_group": "P-3m1", "property": "the electronic and static permittivities, Born charges and optical vibrations at Γ", "method": {"name": "the dielectric response, starting from the crystal as relaxed in revPBE", "program": "our DFT code", "run_in": "revPBE", "as_run": ["Our DFT code calculated the response to a field and the vibrations at Γ by perturbation theory in revPBE, for the relaxed crystal. The k-mesh may be coarse for the vibrations. It wasn't refined further, since a small error in their forces would change the static permittivity by under 4%."], "by_quantity": ["birefringence: revPBE, of the electrons alone, at long wavelengths; in size", "refractive index: revPBE, of the electrons alone, at long wavelengths"], "in_general": "Perturbation theory gives the electronic permittivity and, except in most magnets, the Born charges. Where it can't take the ground state's functional, another stands in. Harmonic vibrations give the ions' part. Against measurements, r²SCAN's electronic permittivity was typically 5% off (HSE06's 2%), at worst 31% high or 66% low, and the top frequency 3%. Across 120 crystals, r²SCAN's static permittivity was typically 4% off below 20, and 21% above. Our DFT code gives the electrons' response and force constants. A repeat uses VASP. Our own scripts take slopes where runs give only forces or Berry phases, impose symmetry and sum rules, find the modes, and apply Gonze and Lee's formulas.", "caveats": ["In our tests r²SCAN's ε∞ was 7% above measurement in GaAs, but 29% in Cu₂O, whose band edge has d states."]}, "notes": ["Our DFT code calculated the response to a field and the vibrations at Γ by perturbation theory in revPBE, for the relaxed crystal. The k-mesh may be coarse for the vibrations. It wasn't refined further, since a small error in their forces would change the static permittivity by under 4%."], "caution": "Some of these results are doubtful; see the notes after them.", "structure": {"cell": {"a": 3.829, "c": 9.025}, "sites": [["Zr", "1a", 0, 0, 0], ["Se", "2d", "1/3", "2/3", 0.1754]], "relaxed_in": "revPBE", "starting_structure": "a calculated one from the Materials Project"}, "values": {"electronic_permittivity": 7.82, "static_permittivity": 42.9, "refractive_index": 2.796, "birefringence": 1.707, "lowest_optical_vibration_at_Γ_in_cm⁻¹": 89, "highest_vibration_at_Γ_without_the_longitudinal_shift_in_cm⁻¹": 242, "highest_vibration_at_Γ_with_the_longitudinal_shift_in_cm⁻¹": 246}, "notes_on_the_results": {"notes": ["Electronic permittivity ε∞, with the ions held: 10.54 in the plane of a and b and 2.37 along c, with a mean of 7.82. Well below the gap and above the vibrations, the mean gives a refractive index of 2.796, and the birefringence is 1.707, with the lower index for a field along c. In revPBE, whose gaps are usually too narrow, the least direct gap is only 1.17 eV, so the index and the figures that follow from it may be too large. In our tests r²SCAN's ε∞ was 7% above measurement in GaAs, but 29% in Cu₂O, whose band edge has d states.", "Born charges in e, as means over directions: Zr +5.27 (principal values +0.78, +7.52 and +7.52), Se −2.64 (principal values −3.76, −3.76 and −0.39).", "Static permittivity, with the ions free and the cell held: 63.1 in the plane of a and b and 2.45 along c, with a mean of 42.9. Of the 35.1 that the ions add to the mean, 35.0 comes from the vibration at 89 cm⁻¹ (kinetic energy 63% Zr and 37% Se). The polar vibrations' mean frequency, weighted by what each adds and taken over inverse squares, is 89 cm⁻¹.", "Optical vibrations at Γ, without the longitudinal shift, in cm⁻¹: 89* (×2), 137 (×2), 181, 242*. Those marked * are infrared-active. The lowest one's kinetic energy is 63% Zr and 37% Se, and the highest one's 63% Zr and 37% Se. With the field that a long polar wave brings, the highest frequency in any direction is 246 cm⁻¹."], "on_the_method": {"caveats": ["In revPBE, whose gaps are usually too narrow, the least direct gap is only 1.17 eV, so the index and the figures that follow from it may be too large.", "Its layers, chains or molecules are all but unbound in this functional, so its volume probably depends on where the relaxation stopped."]}}, "run_times": {"this_calculation": ["Our DFT code, revPBE DFPT Γ-point phonons, permittivity and Born charges with their ground state (3 atoms, 243 k-points, 1,125-point k-mesh for the density and further k-points of its own for the field's response): 79 s on 4 vCPUs (Intel Xeon)."]}}